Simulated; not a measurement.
{"material": "amorphous Nb₀.₅Zr₀.₅O₁.₃₇N₀.₅₉ on monolayer WSe₂", "family": "amorphous insulators on monolayer channels", "design": {"channel": "WSe2", "host": "Nb", "guest": "Zr", "share": 0.5, "nitrogen": 0.3}, "what": "one periodic stack of amorphous Nb₀.₅Zr₀.₅O₁.₃₇N₀.₅₉ and monolayer WSe₂, with two interfaces", "formula": "Nb20W12Zr20H8N24O58Se24", "method": "A stack is periodic, with one perfect trigonal prismatic sheet of 12 formula units between the two faces of a film of the insulator. The film was melted and quenched alone by the learned potential PET-MAD, with every mass set to 25 u, and four hydrogens on each face, which extra anions balance (two H₂O in an oxide). Restraints kept it within 21 Å, the anions apart, and each hydrogen on an anion near its face. That potential, with D3's dispersion, laid the sheet on the film and set the stack's height. Then r²SCAN+rVV10 relaxed its atoms for up to about eight steps at Γ, and r²SCAN at one other k-point lined up the sheet and the film's middle by the potentials at their atoms. The insulator's edges are medians over 6 cells of the glass alone, which PET-MAD quenched and r²SCAN relaxed. They are from PBE0 with 1/ε∞ of exact exchange, in one snapshot of PET-MAD's zero-point and 300 K vibrations. The sheet is cut from the 2H crystal, as r²SCAN+rVV10 relaxes that. Its edges are the free sheet's in HSE06, each moved as spin–orbit coupling moves r²SCAN's. The code is our DFT code, but for the crystal, the spin–orbit shifts and the glass's ε∞, which are VASP's.", "check_against_measurements": {"summary": "This method failed its check, against 20 barriers for holes by photoemission on MoS₂ and WS₂ of one or more layers. A change of insulator was 1.31 eV off (root mean square), where 0.5 was allowed and predicting no change gives 1.28. The values were 1.0 eV off, and the worst, one each of TiO₂ and ZnO, 2.5 eV. Three changes of channel on silica were 0.95 eV off, against 0.57. Six conduction edges by internal photoemission were from 0.4 eV too low to 1.4 eV too high. These figures are from before hydrogen was tethered to the anions in the melt. The channel's gap, which the barrier for electrons subtracts, is unchecked, as are the density, the permittivity and the bonds.", "properties": {}}, "caveats": ["The barriers rest on the dipoles of the film's faces, which the potential and the assumed amount of hydrogen set, and the standard errors leave that out. The potential feels no long-range field, and nothing keeps a film unpolarised. So a stack's barriers are for the film's middle, between faces whose own can differ by 2 eV. An insulator that is grown on a sheet may meet it quite differently, and its screening of the sheet's gap isn't included.", "A stack has a gap if r²SCAN gives it over 0.3 eV at its one k-point. The others are averaged in, and the mean is unsound if they are the majority.", "By our own rule, a cell is partly crystallised if its cations' strongest Bragg peak is over half a perfect crystal's. Glassy ones have 0.15 to 0.4 of it, and some lie between.", "The hybrid's gaps of these glasses can miss those of real films by about 2 eV either way. Silica's is 9.9 eV against a measured 8.9 (Afanas'ev and Stesmans, 2000).", "The quick quench leaves defects in some films, such as molecules of water, or silicon with under four anions."], "this_stack": {"electron_barrier_ev": -0.576, "hole_barrier_ev": 2.212, "r2scan_gap_at_one_k_point_ev": 1.174}, "mean_of_all_stacks": {"electron_barrier_ev": -0.256, "hole_barrier_ev": 1.893, "percent_with_a_gap": 100.0}, "partly_crystallised": false, "strongest_bragg_peak_of_the_cations": 0.297, "closest_pair_across_without_hydrogen": {"atoms": "Se–O", "angstrom": 2.94}, "hydrogens_on_no_anion": 0, "oxygens_with_two_or_more_hydrogens": 0, "quench_ps": 14.1, "structure_from_learned_potential": {"lattice_angstrom": [[11.424, 0.0, 0.0], [-5.712, 9.894, 0.0], [0.0, 0.0, 24.585]], "sites_fractional": [["W", 0.1674, 0.6993, 0.0598], ["Se", 0.8339, 0.3646, 0.9927], ["Se", 0.8346, 0.3666, 0.1273], ["W", 0.3332, 0.0313, 0.0595], ["Se", 0.001, 0.6995, 0.9923], ["Se", 0.0004, 0.6985, 0.1274], ["W", 0.1674, 0.1981, 0.0598], ["Se", 0.8346, 0.8665, 0.9916], ["Se", 0.8332, 0.8644, 0.1271], ["W", 0.3342, 0.5312, 0.0599], ["Se", 0.0007, 0.1984, 0.9923], ["Se", 0.0008, 0.1985, 0.1278], ["W", 0.5007, 0.8655, 0.0598], ["Se", 0.1679, 0.5318, 0.9927], ["Se", 0.1675, 0.5322, 0.1274], ["W", 0.4999, 0.3646, 0.0592], ["Se", 0.167, 0.0316, 0.9917], ["Se", 0.1675, 0.0316, 0.1276], ["W", 0.6672, 0.6998, 0.0586], ["Se", 0.3336, 0.3648, 0.9918], ["Se", 0.3345, 0.3647, 0.1274], ["W", 0.8344, 0.0322, 0.06], ["Se", 0.4994, 0.6983, 0.992], ["Se", 0.5012, 0.6986, 0.127], ["W", 0.6672, 0.1989, 0.0606], ["Se", 0.3344, 0.865, 0.9918], ["Se", 0.334, 0.8655, 0.1274], ["W", 0.8349, 0.5328, 0.0594], ["Se", 0.5011, 0.1978, 0.992], ["Se", 0.4995, 0.1983, 0.1271], ["W", 0.0009, 0.8657, 0.0597], ["Se", 0.6676, 0.5317, 0.9916], ["Se", 0.6677, 0.534, 0.1252], ["W", 0.001, 0.3649, 0.0601], ["Se", 0.6681, 0.0339, 0.9934], ["Se", 0.6673, 0.0319, 0.1279], ["O", 0.0618, 0.3016, 0.4937], ["O", 0.6992, 0.1748, 0.6959], ["O", 0.4569, 0.6576, 0.7001], ["O", 0.6654, 0.3908, 0.2252], ["N", 0.8062, 0.2889, 0.2851], ["O", 0.6878, 0.9732, 0.5103], ["N", 0.6852, 0.5943, 0.7117], ["Nb", 0.9536, 0.0672, 0.7585], ["Nb", 0.783, 0.2233, 0.7735], ["N", 0.7619, 0.544, 0.8091], ["O", 0.2709, 0.8417, 0.4555], ["O", 0.3627, 0.7643, 0.53], ["O", 0.8335, 0.2653, 0.5131], ["N", 0.7964, 0.0991, 0.6034], ["Zr", 0.1634, 0.3304, 0.4239], ["O", 0.2819, 0.1078, 0.6328], ["Nb", 0.1256, 0.638, 0.6066], ["Nb", 0.355, 0.9665, 0.6581], ["O", 0.5165, 0.5296, 0.4794], ["N", 0.2515, 0.9856, 0.8321], ["O", 0.1185, 0.6853, 0.3746], ["Zr", 0.736, 0.9193, 0.4306], ["N", 0.2107, 0.0349, 0.3158], ["O", 0.4576, 0.2671, 0.3036], ["Zr", 0.8354, 0.6644, 0.6442], ["O", 0.2553, 0.2528, 0.4857], ["O", 0.5341, 0.2928, 0.6798], ["O", 0.9564, 0.5718, 0.6425], ["O", 0.9669, 0.0454, 0.5431], ["Nb", 0.9031, 0.6488, 0.3892], ["Zr", 0.5843, 0.6059, 0.3875], ["Nb", 0.6098, 0.8701, 0.821], ["O", 0.1223, 0.084, 0.729], ["Zr", 0.5238, 0.6214, 0.6241], ["Nb", 0.8432, 0.2171, 0.348], ["Nb", 0.7722, 0.9116, 0.5647], ["N", 0.6427, 0.7216, 0.801], ["O", 0.8556, 0.5423, 0.3285], ["O", 0.6955, 0.0647, 0.3987], ["Zr", 0.6766, 0.3831, 0.3057], ["O", 0.6257, 0.8944, 0.8906], ["Zr", 0.845, 0.448, 0.5145], ["Nb", 0.4163, 0.6479, 0.5031], ["O", 0.6578, 0.4128, 0.4968], ["O", 0.9439, 0.7866, 0.708], ["O", 0.3991, 0.4084, 0.6515], ["Zr", 0.3175, 0.2341, 0.7017], ["Zr", 0.865, 0.343, 0.6581], ["N", 0.6448, 0.5405, 0.5983], ["O", 0.332, 0.0603, 0.7239], ["N", 0.9473, 0.04, 0.4225], ["O", 0.2115, 0.8084, 0.7142], ["O", 0.5281, 0.7448, 0.4441], ["O", 0.6119, 0.5206, 0.3267], ["N", 0.0326, 0.3871, 0.6084], ["O", 0.1656, 0.2299, 0.3527], ["Nb", 0.4519, 0.3357, 0.4717], ["Zr", 0.0248, 0.9517, 0.4759], ["O", 0.9242, 0.9184, 0.7973], ["O", 0.2567, 0.5422, 0.4529], ["O", 0.4647, 0.9009, 0.6912], ["O", 0.0243, 0.5735, 0.8835], ["O", 0.201, 0.3501, 0.7081], ["O", 0.9317, 0.5194, 0.4411], ["Zr", 0.6579, 0.1233, 0.5496], ["O", 0.9445, 0.2647, 0.721], ["Nb", 0.1252, 0.3951, 0.7718], ["O", 0.0135, 0.7474, 0.8009], ["Zr", 0.1419, 0.6413, 0.4515], ["N", 0.4733, 0.0353, 0.5948], ["Nb", 0.5736, 0.3503, 0.606], ["O", 0.8633, 0.627, 0.5457], ["Nb", 0.3313, 0.2117, 0.3559], ["O", 0.009, 0.3351, 0.383], ["O", 0.8282, 0.4182, 0.7305], ["O", 0.0322, 0.7863, 0.4487], ["O", 0.1047, 0.5586, 0.758], ["Nb", 0.8027, 0.707, 0.7733], ["O", 0.932, 0.3504, 0.8172], ["N", 0.8834, 0.0886, 0.3113], ["Zr", 0.3117, 0.7047, 0.7356], ["O", 0.3763, 0.3978, 0.4004], ["N", 0.4549, 0.222, 0.4166], ["O", 0.0718, 0.5843, 0.5324], ["Nb", 0.7161, 0.6353, 0.5116], ["O", 0.1774, 0.0408, 0.414], ["Zr", 0.9528, 0.55, 0.8092], ["O", 0.8521, 0.9854, 0.6959], ["Zr", 0.4837, 0.5586, 0.7609], ["N", 0.1488, 0.2448, 0.5946], ["O", 0.9801, 0.8248, 0.352], ["N", 0.7469, 0.6156, 0.4293], ["N", 0.508, 0.0612, 0.4868], ["Nb", 0.3423, 0.9347, 0.5288], ["Nb", 0.5431, 0.1035, 0.4099], ["Nb", 0.9798, 0.2281, 0.5587], ["O", 0.8447, 0.8171, 0.6057], ["O", 0.2277, 0.6015, 0.6577], ["Zr", 0.1262, 0.9048, 0.7504], ["N", 0.4376, 0.2661, 0.5486], ["O", 0.4321, 0.8201, 0.7985], ["O", 0.6278, 0.8385, 0.6259], ["O", 0.6361, 0.2386, 0.7984], ["Zr", 0.1943, 0.8895, 0.3797], ["N", 0.3027, 0.5297, 0.7903], ["O", 0.599, 0.7132, 0.5458], ["O", 0.4065, 0.9801, 0.3668], ["N", 0.2047, 0.9923, 0.5273], ["Zr", 0.012, 0.0238, 0.3482], ["Nb", 0.2473, 0.1587, 0.5614], ["Nb", 0.2218, 0.4166, 0.6285], ["O", 0.442, 0.3588, 0.7659], ["O", 0.7004, 0.8002, 0.367], ["O", 0.0689, 0.2229, 0.8054], ["N", 0.727, 0.3267, 0.5956], ["Zr", 0.6846, 0.9933, 0.6782], ["N", 0.3504, 0.5385, 0.5756], ["N", 0.8101, 0.8261, 0.4935], ["N", 0.7476, 0.0394, 0.7809], ["Zr", 0.6397, 0.3922, 0.7529], ["N", 0.2236, 0.8282, 0.6053], ["O", 0.685, 0.2663, 0.3738], ["H", 0.592, 0.4058, 0.216], ["H", 0.853, 0.3061, 0.2485], ["H", 0.2332, 0.0293, 0.2761], ["H", 0.8281, 0.0419, 0.2773], ["H", 0.2914, 0.9249, 0.8399], ["H", 0.1985, 0.9829, 0.8658], ["H", 0.3317, 0.0804, 0.8276], ["H", 0.0307, 0.5026, 0.9018]]}, "structure_after_r2scan": {"lattice_angstrom": [[11.424, 0.0, 0.0], [-5.712, 9.894, 0.0], [0.0, 0.0, 24.585]], "sites_fractional": [["W", 0.1641, 0.7276, 0.0574], ["Se", 0.8309, 0.3932, 0.989], ["Se", 0.8314, 0.3938, 0.1253], ["W", 0.3314, 0.0599, 0.0569], ["Se", 0.9978, 0.727, 0.989], ["Se", 0.9973, 0.7265, 0.1254], ["W", 0.1642, 0.2269, 0.0574], ["Se", 0.8315, 0.8938, 0.9888], ["Se", 0.8306, 0.8933, 0.125], ["W", 0.3324, 0.5595, 0.0583], ["Se", 0.9976, 0.2266, 0.9892], ["Se", 0.9972, 0.2262, 0.1253], ["W", 0.4973, 0.8929, 0.057], ["Se", 0.1663, 0.5599, 0.9912], ["Se", 0.1639, 0.5599, 0.1253], ["W", 0.4971, 0.3925, 0.0571], ["Se", 0.1639, 0.0599, 0.9894], ["Se", 0.1644, 0.0595, 0.1249], ["W", 0.664, 0.7279, 0.0566], ["Se", 0.3309, 0.3934, 0.9894], ["Se", 0.3313, 0.3921, 0.1257], ["W", 0.831, 0.0599, 0.0571], ["Se", 0.4956, 0.7249, 0.9895], ["Se", 0.4987, 0.7277, 0.1255], ["W", 0.6645, 0.2274, 0.0575], ["Se", 0.3307, 0.8928, 0.9888], ["Se", 0.3312, 0.8938, 0.1251], ["W", 0.8318, 0.5602, 0.057], ["Se", 0.4981, 0.2267, 0.989], ["Se", 0.497, 0.226, 0.1252], ["W", 0.9969, 0.8925, 0.0573], ["Se", 0.6643, 0.5601, 0.989], ["Se", 0.6644, 0.5618, 0.1237], ["W", 0.9966, 0.3923, 0.0574], ["Se", 0.6643, 0.061, 0.9895], ["Se", 0.6642, 0.06, 0.1251], ["O", 0.0447, 0.2885, 0.4952], ["O", 0.7038, 0.1476, 0.6936], ["O", 0.5277, 0.7264, 0.7033], ["O", 0.673, 0.4075, 0.2274], ["N", 0.7779, 0.2617, 0.2829], ["O", 0.6996, 0.9717, 0.5091], ["N", 0.695, 0.5804, 0.7119], ["Nb", 0.9495, 0.0556, 0.7594], ["Nb", 0.7757, 0.2053, 0.7735], ["N", 0.7579, 0.5204, 0.809], ["O", 0.2814, 0.8398, 0.4526], ["O", 0.3582, 0.7507, 0.5268], ["O", 0.8081, 0.2558, 0.5055], ["N", 0.8293, 0.1087, 0.5988], ["Zr", 0.127, 0.2836, 0.4229], ["O", 0.2713, 0.0895, 0.6348], ["Nb", 0.1316, 0.6302, 0.6106], ["Nb", 0.354, 0.9648, 0.6577], ["O", 0.5171, 0.5211, 0.4752], ["N", 0.2334, 0.9558, 0.8371], ["O", 0.1186, 0.669, 0.377], ["Zr", 0.748, 0.9261, 0.4315], ["N", 0.1958, 0.0139, 0.3135], ["O", 0.4472, 0.2492, 0.3063], ["Zr", 0.8374, 0.6551, 0.6451], ["O", 0.2257, 0.2145, 0.4875], ["O", 0.5203, 0.2916, 0.6713], ["O", 0.9651, 0.5658, 0.6458], ["O", 0.9968, 0.0366, 0.5485], ["Nb", 0.9079, 0.6293, 0.3917], ["Zr", 0.6061, 0.6163, 0.3909], ["Nb", 0.6135, 0.8535, 0.8245], ["O", 0.1181, 0.0734, 0.7287], ["Zr", 0.5492, 0.6493, 0.623], ["Nb", 0.8272, 0.2006, 0.3459], ["Nb", 0.7884, 0.9166, 0.5619], ["N", 0.6483, 0.7059, 0.8026], ["O", 0.8479, 0.5243, 0.3314], ["O", 0.6841, 0.0487, 0.3963], ["Zr", 0.6642, 0.3705, 0.3056], ["O", 0.6385, 0.8859, 0.8932], ["Zr", 0.8512, 0.4416, 0.5186], ["Nb", 0.4186, 0.637, 0.4996], ["O", 0.6628, 0.4157, 0.5086], ["O", 0.948, 0.7845, 0.704], ["O", 0.419, 0.475, 0.6704], ["Zr", 0.313, 0.2228, 0.704], ["Zr", 0.8704, 0.326, 0.6589], ["N", 0.6382, 0.5312, 0.6001], ["O", 0.3296, 0.0567, 0.7268], ["N", 0.9635, 0.0487, 0.4233], ["O", 0.2075, 0.8003, 0.716], ["O", 0.5393, 0.7429, 0.4418], ["O", 0.6046, 0.5109, 0.3314], ["N", 0.0527, 0.3931, 0.6107], ["O", 0.1497, 0.2015, 0.3477], ["Nb", 0.4245, 0.3227, 0.4722], ["Zr", 0.0389, 0.9459, 0.475], ["O", 0.9297, 0.9077, 0.7968], ["O", 0.2565, 0.532, 0.4563], ["O", 0.4575, 0.9018, 0.6968], ["O", 0.0549, 0.5947, 0.8767], ["O", 0.1931, 0.3266, 0.7068], ["O", 0.9396, 0.5114, 0.4452], ["Zr", 0.6659, 0.1145, 0.5525], ["O", 0.946, 0.2512, 0.7224], ["Nb", 0.1272, 0.3839, 0.7684], ["O", 0.9996, 0.727, 0.7962], ["Zr", 0.1506, 0.639, 0.4561], ["N", 0.4748, 0.0379, 0.5961], ["Nb", 0.5815, 0.3451, 0.5983], ["O", 0.8692, 0.6331, 0.5532], ["Nb", 0.317, 0.1879, 0.3573], ["O", 0.9955, 0.3159, 0.3791], ["O", 0.8207, 0.395, 0.7276], ["O", 0.0413, 0.7766, 0.4504], ["O", 0.1021, 0.5438, 0.7565], ["Nb", 0.8039, 0.6897, 0.7756], ["O", 0.9225, 0.3349, 0.8174], ["N", 0.8658, 0.0672, 0.3107], ["Zr", 0.3185, 0.7098, 0.739], ["O", 0.3372, 0.3602, 0.4058], ["N", 0.4597, 0.2266, 0.4199], ["O", 0.0735, 0.5787, 0.5364], ["Nb", 0.7209, 0.6292, 0.5147], ["O", 0.1885, 0.0305, 0.4123], ["Zr", 0.9532, 0.5326, 0.8097], ["O", 0.8451, 0.9722, 0.6973], ["Zr", 0.4933, 0.558, 0.7515], ["N", 0.1731, 0.2505, 0.6012], ["O", 0.9801, 0.8067, 0.355], ["N", 0.7566, 0.6079, 0.4343], ["N", 0.5149, 0.0541, 0.489], ["Nb", 0.3469, 0.9243, 0.529], ["Nb", 0.5421, 0.103, 0.4125], ["Nb", 0.0064, 0.2278, 0.5658], ["O", 0.7929, 0.7922, 0.6147], ["O", 0.2532, 0.6083, 0.6597], ["Zr", 0.121, 0.8962, 0.7516], ["N", 0.4225, 0.2603, 0.5499], ["O", 0.4349, 0.8096, 0.804], ["O", 0.6163, 0.8662, 0.6108], ["O", 0.6259, 0.2172, 0.7934], ["Zr", 0.1942, 0.8735, 0.3771], ["N", 0.3109, 0.5284, 0.778], ["O", 0.6086, 0.7121, 0.5415], ["O", 0.407, 0.9911, 0.3657], ["N", 0.2086, 0.9751, 0.5263], ["Zr", 0.9967, 0.9994, 0.3444], ["Nb", 0.2371, 0.1366, 0.564], ["Nb", 0.246, 0.4292, 0.6304], ["O", 0.4437, 0.3525, 0.7631], ["O", 0.7345, 0.8079, 0.3697], ["O", 0.0703, 0.2158, 0.8049], ["N", 0.7377, 0.3202, 0.5974], ["Zr", 0.6627, 0.9548, 0.6836], ["N", 0.3689, 0.5386, 0.5736], ["N", 0.8246, 0.8288, 0.4944], ["N", 0.7465, 0.0244, 0.7848], ["Zr", 0.6377, 0.3795, 0.7506], ["N", 0.2312, 0.8214, 0.6059], ["O", 0.6879, 0.261, 0.376], ["H", 0.636, 0.4619, 0.2144], ["H", 0.8231, 0.2755, 0.2458], ["H", 0.2237, 0.0186, 0.2739], ["H", 0.8004, 0.0111, 0.2805], ["H", 0.2351, 0.8756, 0.8552], ["H", 0.1912, 0.9877, 0.8659], ["H", 0.3311, 0.0292, 0.8322], ["H", 0.0913, 0.5634, 0.9048]]}, "definitions": "The barrier for holes is the channel's valence edge less the insulator's, and that for electrons is the insulator's conduction edge less the channel's. By our own rule, the glass's valence edge passes over one filled level for every 20 anions, which in oxides usually puts it 0.2 to 0.7 eV under the highest, and with nitrogen can put it further. Its conduction edge passes over up to as many empty levels that are spread over fewer than ten atoms.", "run_times": ["r²SCAN and HSE06 on the channel in our DFT code, 2 runs (3 to 12 atoms): 24 to 45 s each on 16 vCPUs (AMD EPYC, Intel Xeon).", "melt, quench and vibrations of the glass with PET-MAD, 6 runs (101 atoms): 1,471 to 3,587 s each on 4 vCPUs (AMD EPYC).", "r²SCAN relaxation of the glass in our DFT code, 6 runs (101 atoms): 143 to 1,300 s each on 16 vCPUs (AMD EPYC, Intel Xeon).", "levels of the glass in our DFT code, once with HSE06 and twice with dielectric-dependent PBE0, 6 runs (101 atoms): 214 to 503 s each on 16 vCPUs (AMD EPYC, Intel Xeon).", "melt and quench of the film with PET-MAD, 16 runs (130 atoms): 1,926 to 2,687 s each on 4 vCPUs (AMD EPYC).", "relaxation of the sheet on the film with PET-MAD and D3, 16 runs (166 atoms): 415 to 777 s each on 4 vCPUs (AMD EPYC).", "r²SCAN+rVV10 relaxation of the stack in our DFT code, 16 runs (166 atoms): 71 to 178 s each on 16 vCPUs (AMD EPYC, Intel Xeon)."]}